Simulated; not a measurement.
{"formula": "Ta", "space_group": "Im-3m", "property": "the elastic constants, and the bulk, shear and Young's moduli, in a hybrid", "method": {"name": "small strains in a hybrid, starting from the crystal as relaxed in HSEsol", "program": "dft", "run_in": "HSEsol", "as_run": ["The DFT code strained the relaxed crystal in HSEsol. Its stresses are corrected for a coarse k-mesh by runs of r²SCAN. r²SCAN has next to no gap there, so that correction is rough."], "in_general": "The crystal is strained slightly along each independent direction, in the hybrid that relaxed it and its own magnetic order. Each cell's atoms are relaxed on a coarse k-mesh, and r²SCAN's change of stress on a fine one corrects for that, except in a magnetic or correlated insulator, or where a strain nearly closes r²SCAN's gap. The moduli are Hill's means at 0 K. The DFT code relaxes the crystal and each strained cell's atoms, and gives the stresses. Our own scripts combine them and fit the constants."}, "caution": "Some of these results are doubtful; see the notes after them.", "values": {"bulk_modulus_in_GPa": 215, "shear_modulus_in_GPa": 73, "Young's_modulus_in_GPa": 198}, "structure": {"cell": {"a": 3.28}, "sites": [["Ta", "2a", 0, 0, 0]], "relaxed_in": "HSEsol", "starting_structure": "a measured one from the Crystallography Open Database"}, "notes_on_the_results": {"notes": ["The DFT code strained the relaxed crystal in HSEsol. Its stresses are corrected for a coarse k-mesh by runs of r²SCAN. r²SCAN has next to no gap there, so that correction is rough.", "Elastic constants in GPa (atoms relaxed under strains of about 2%): C₁₁ = 294, C₁₂ = 175, C₄₄ = 84.4.", "A polycrystal, by Hill's mean: bulk modulus 215 GPa, shear modulus 73.4 GPa, Young's modulus 198 GPa, Poisson's ratio 0.35.", "With 4,096 k-points on the coarse mesh in place of 2,744, the bulk and shear moduli are 219 and 74.8 GPa, and single strains' stiffnesses move by up to 4%.", "Held at the hybrid's lattice and not its own, and with its atoms relaxed, r²SCAN gives a bulk modulus of 221 GPa and a shear modulus of 71.3 GPa."], "on_the_method": {"caveats": ["With 4,096 k-points on the coarse mesh in place of 2,744, the bulk and shear moduli are 219 and 74.8 GPa, and single strains' stiffnesses move by up to 4%."]}}, "run_times": {"this_calculation": ["r²SCAN relaxation in a fixed cell for the elastic constants (1 atom, 29×29×29 k-mesh, 1 step): 7 s on 4 vCPUs (Intel Xeon).", "r²SCAN relaxation in a fixed cell for the elastic constants, 2 runs (1 atom, 29×29×29 k-mesh, 1 step): 8 to 9 s each on 16 vCPUs (Intel Xeon).", "HSEsol relaxation in a fixed cell for the elastic constants, 2 runs (1 atom, 14×14×14 k-mesh, 1 step): 43 to 45 s each on 16 vCPUs (Intel Xeon).", "r²SCAN single point for the elastic constants, 6 runs (1 atom): from 2 s (16×16×16 k-mesh) to 16 s (29×29×29 k-mesh) on 4 vCPUs (Intel Xeon), summing to 43 s.", "HSEsol single point for the elastic constants, 2 runs (1 atom, 16×16×16 k-mesh): 85 s to 1.9 min each on 16 vCPUs.", "Together these used 85 vCPU-minutes."]}}